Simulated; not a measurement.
{"formula": "Y4C5", "space_group": "Pbam", "property": "dilute substitutional solute", "of": {"solute": "O", "on_the_site_of": "C"}, "method": {"name": "r²SCAN supercell, relaxed in a fixed cell and corrected for its strain", "program": "dft", "known_error": "In pure non-magnetic metals, plain r²SCAN missed 22 measured heats of solution by 0.13 eV on average and up to 0.5, 32 changes of volume by 0.6 Å³ and up to 3.8, with transition metals' the worst, and 18 bindings with a vacancy by 0.07 eV and up to 0.2, and all three heats at saturation were 0.3 to 0.7 eV too high; no compound was checked."}, "notes": ["One atom of O took the place of one of C in a supercell of 72 atoms that repeats every 9.9 Å, and the atoms were relaxed in the fixed cell. Each of three unlike sites was calculated.", "An element's sites are numbered in the order in which the structure lists them."], "caution": "Some of these results are doubtful; see the notes after them.", "structure": {"cell": {"a": 6.592, "b": 11.963, "c": 3.673}, "sites": [["Y", "4g", 0.1067, 0.1957, 0], ["Y", "4h", 0.2434, 0.9574, 0.5], ["C", "2a", 0, 0, 0], ["C", "4h", 0.0992, 0.656, 0.5], ["C", "4h", 0.1387, 0.7645, 0.5]], "relaxed_in": "r²SCAN", "starting_structure": "a calculated one from the Materials Project"}, "values": {"replaces": "C", "site": ["C", "2a", 0, 0, 0], "heat_of_solution_from_its_element_eV": -5.6, "chemical_potential_of_the_replaced_atom_for_that_heat_from_its_element_eV": -0.58, "heat_of_solution_at_saturation_eV": 0.97, "change_of_volume_Å3_per_solute_atom": -7.3}, "ground_state": {"method": "r²SCAN", "program": "dft", "energy_above_hull_meV_per_atom": 0, "magnetic_order": "none"}, "notes_on_the_results": {"notes": ["Its heat of solution on C1 is −5.60 eV, counted from O₂ molecules, so dissolving it gives off heat. That is for the growth of the host that favours the solute most, with a chemical potential, counted from the element at 0 K, of −0.58 eV for C, in equilibrium with solid Y₃C₄ from the Materials Project and solid Y₂C from the Materials Project. The heat would be −3.30 eV on C2 and −3.26 eV on C3. At saturation the heat on C1 is 0.97 eV, with chemical potentials, counted from the elements at 0 K, of −6.57 eV for O and −0.58 eV for C, in equilibrium with solid Y₃C₄ from the Materials Project, solid Y₂C from the Materials Project and solid Y₂CO from Alexandria. That heat depends on how stable solid Y₂CO really is, for which only a predicted structure was used. The higher the heat at saturation, the less dissolves there. The other elements' sites weren't calculated, and may be cheaper.", "With the O on C1, relaxing moves the nearest atoms: 6 Y by 0.01 Å outwards on average. The O ends 0.09 Å off the site, and as nearest neighbours has 6 Y at 2.40 to 2.54 Å. By the cell's stress and the host's bulk modulus, each atom of O would shrink the crystal by 7.3 Å³, or 46% of a mean atom's volume. For the fixed cell's strain, 0.01 eV has been taken off its energy there. The solute is set against the supercell relaxed without it, which lies 0.15 eV under the undistorted crystal. This state has no moments, and no run started with one on the solute.", "On C2 the O would change the volume by −2.7 Å³, and has 1 C at 1.44 Å. On C3 it would change the volume by −5.4 Å³, and has 1 C at 1.48 Å.", "No site between the atoms was calculated. Each cell was relaxed again after the O had been pushed 0.3 Å off its place, so that no symmetry could hold it. That lowered the cell's energy by 0.09 eV for the lone O on C1 and 0.07 eV for the lone O on C3, and the results above are for those forms. A lower form may still have been missed. Zero-point motion and the entropy of vibrations are left out."]}, "run_times": {"this_property": ["Choice of a supercell: 2 s on 16 vCPUs (AMD EPYC).", "r²SCAN single point, 13 runs: from 12 s (18 atoms, 512 k-points) to 4.3 min (72 atoms, 128 k-points) on 16 vCPUs (AMD EPYC), summing to 32 min.", "r²SCAN relaxation in a fixed cell, 11 runs (72 atoms, 16 k-points): from 26 s (5 steps) to 1.8 min (10 steps) on 16 vCPUs (AMD EPYC), summing to 13 min.", "Together these used 12 vCPU-hours.", "Its runs, timed or not, include those on the perfect crystal, but not any shared ones behind its elements' energies and its competing phases."]}}